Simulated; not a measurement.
{"formula": "LiNiIrF6", "space_group": "P4_2nm", "property": "relaxed structure and formation energy", "method": {"name": "r²SCAN+U (U = 2.4 eV on Ni)", "program": "our DFT code", "known_error": "On oxides and halides with a U in our tests, it missed measured formation enthalpies by 0.03 eV per atom and volumes by 1% on average. Its competing phases and elements may have used any of our builds. Put on one zero, their energies agreed within 0.13 meV per atom in nine of ten, but about one magnetic run in fifty ended in another state."}, "notes": ["A learned potential took the relaxation's first steps, and DFT finished it. No distortion of lower symmetry was looked for, except any that an order of spins or orbitals brings, so the crystal may be unstable against one.", "The values with spin–orbit coupling rest on a further run, with no atom moved and the spins started along c. All the others leave it out. In our tests on six compounds, our DFT code and VASP differed by 0.01 eV per atom on average in the coupling's effect on the formation energy.", "The hull is built from a list of measured and predicted phases of these elements, in the same method. Most of those were relaxed by a learned potential and then loosely by DFT, which in a few left the potential's cell as it was.", "The energies of the metals with a U, and of O₂, F₂ and Cl₂, each have a shift that is fitted to measured formation enthalpies.", "In our tests on fluorides of Cr and Co, the method favoured the metal's higher valence by about 0.2 eV per metal atom, which bears on the energy above the hull.", "A label such as F1 counts that element's sites, in the structure's order.", "The formation energy is relative to bcc Li, Ni's fitted energy, fcc Ir and F₂'s fitted energy.", "Our list of phases has no other structure of this formula, so none was compared.", "Its gap is called direct or indirect in the zone of the magnetic cell, which is twice as large as the crystal's primitive cell and folds its bands.", "In our tests on five chlorides and bromides, the gap in r²SCAN with a U was up to 1.5 eV too narrow. We have tested no fluoride, whose gap may be several eV too narrow.", "With spin–orbit coupling a gap in r²SCAN+U is usually too narrow, so it needn't be nearer the real one than the gap without.", "r²SCAN+U can choose the wrong magnetic order, or give one to a crystal that really has none."], "caution": "Some of these results are doubtful; see the notes after them.", "values": {"formation_energy_eV_per_atom": -2.191, "energy_above_hull_meV_per_atom": 19, "band_gap_eV": 2.65, "gap_is_direct": true, "least_direct_gap_eV": 2.65, "density_g_per_cm3": 6.15, "volume_Å3_per_atom": 11.16, "magnetic_order": "antiferromagnetic", "kind_of_order_is_decided_in_this_method": true, "net_moment_μB_per_formula_unit": 0.0, "formation_energy_with_spin_orbit_eV_per_atom": -2.203, "band_gap_with_spin_orbit_eV": 2.41, "dimensions_of_bonding": 3, "is_polar": true, "nearest_neighbours_Å": {"Li–F": 1.99, "Ni–F": 2.0, "Ir–F": 2.01}, "neighbours": {"Li": "6 F (2 at 1.99 and 4 at 2.01 Å) [LiF₆ octahedron, angles 79 to 100°]", "Ni": "6 F (4 at 2.00 and 2 at 2.02 Å) [NiF₆ octahedron, angles 78 to 101°]", "Ir": "6 F (2 at 2.01 and 4 at 2.02 Å) [IrF₆ octahedron, angles 79 to 101°]", "F1": "1 Li at 2.01 Å, 1 Ir at 2.02 Å and 1 Ni at 2.02 Å", "F2": "1 Li at 1.99 Å, 1 Ni at 2.00 Å and 1 Ir at 2.01 Å", "F3": "1 Ni at 2.00 Å, 1 Li at 2.01 Å and 1 Ir at 2.02 Å"}, "shortest_distances_of_other_pairs_Å": {"Li–Ni": 3.06, "Li–Ir": 3.11, "Ni–Ir": 3.13}, "lowest_mixture_of_other_formulas": [{"formula": "Li2IrF6", "space_group": "P4_2/mnm", "share_of_atoms": 0.5, "formation_energy_eV_per_atom": -2.413, "structure_is_by_analogy": true}, {"formula": "NiF2", "space_group": "P4_2/mnm", "share_of_atoms": 0.25, "formation_energy_eV_per_atom": -2.309, "structure_is_from": "the Materials Project"}, {"formula": "NiIrF6", "space_group": "R-3", "share_of_atoms": 0.222, "formation_energy_eV_per_atom": -1.918, "structure_is_by_analogy": true}, {"formula": "Ir", "share_of_atoms": 0.028}], "energy_above_that_mixture_meV_per_atom": 19}, "structure": {"cell": {"a": 4.649, "c": 9.297}, "sites": [["Li", "2a", 0, 0, 0], ["Ni", "2a", 0, 0, 0.3297], ["Ir", "2a", 0, 0, 0.6659], ["F", "4c", 0.1941, 0.1941, 0.498], ["F", "4c", 0.1946, 0.1946, 0.1645], ["F", "4c", 0.1953, 0.1953, 0.8332]], "relaxed_in": "r²SCAN+U (U = 2.4 eV on Ni)", "before_relaxation": {"source": "a calculated one from the Alexandria database", "space_group": "P4_2nm", "cell": {"a": 4.717, "c": 9.421}, "sites": [["Li", "2a", 0, 0, 0], ["Ni", "2a", 0, 0, 0.3298], ["Ir", "2a", 0, 0, 0.6663], ["F", "4c", 0.1927, 0.1927, 0.4985], ["F", "4c", 0.1956, 0.1956, 0.1654], ["F", "4c", 0.1956, 0.1956, 0.8327]]}}, "notes_on_the_results": {"notes": ["Through its 6 F, Li shares edges with 1 Ni and 1 Ir, and corners with 4 Ni and 4 Ir. Through its 6 F, Ni shares edges with 1 Li and 1 Ir, and corners with 4 Li and 4 Ir. Through its 6 F, Ir shares edges with 1 Li and 1 Ni, and corners with 4 Li and 4 Ni.", "The relaxed crystal is itself among the listed phases, one from Alexandria.", "Occupations of the d shells' natural orbitals, out of 1 for each spin, with U = 2.4 eV on Ni: Ni, majority 1.00 × 5 and minority 1.00 × 3, 0.11, 0.10.", "Its band edges weren't searched for again with spin–orbit coupling, so its gap with that may be too wide."]}, "run_times": {"relaxation_and_ground_state": ["The learned potential PET-OMat, first guess at the structure, which DFT may not use (18 atoms): 15 s on 4 vCPUs (AMD EPYC).", "Our DFT code, r²SCAN+U single point, 14 runs: from 13 s (18 atoms, 36 k-points, light settings) to 2.6 min (36 atoms, 96 k-points, spin-polarised) on 4 vCPUs, summing to 12 min.", "Our DFT code, r²SCAN+U single point (36 atoms, 32 k-points, spin-polarised, light settings): 38 s on 16 vCPUs (AMD EPYC).", "Our DFT code, r²SCAN+U relaxation (18 atoms, 75 k-points, spin-polarised, 5 steps): 20 s on 4 vCPUs (AMD EPYC 9R45).", "Our DFT code, r²SCAN+U single point with band energies, 2 runs (36 atoms, 96 k-points, spin-polarised): 5 s (bands at 23 k-points) and 6 s (bands at 71 k-points) on one H100 GPU.", "Our DFT code, r²SCAN+U single point with band energies (36 atoms, 24 k-points, bands at 13 k-points, spin-polarised): 65 s on 4 vCPUs (Intel Xeon).", "Our DFT code, r²SCAN+U+SOC single point with band energies (36 atoms, 24 k-points, bands at 13 k-points): 3.9 min on 4 vCPUs (Intel Xeon 6975P-C).", "Together these used 82 vCPU-minutes and 11 s of an H100."]}}